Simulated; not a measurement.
{"formula": "TiTa5Nb4", "space_group": "C2/m", "property": "Bader charges", "method": {"name": "r²SCAN, with Bader's analysis of the density", "program": "our DFT code", "known_error": "In our tests on over 100 crystals, our DFT code's and VASP's mean charges of an element differed by 0.01 e in the median, and by about 0.3 e at most, in perchlorates, where our DFT code's match a calculation with all the electrons."}, "notes": ["Sites are numbered by element in the order of the structure's list, and are given only where an element's atoms differ by 0.05 e or more.", "A Bader charge is not an oxidation state: in a salt it's usually smaller, and in an alloy it also counts how the atoms share the space.", "Our own script averages the atoms' charges, and gives any maximum of the density on a bond between two like atoms of a non-metal or metalloid to those atoms.", "Electrons between the atoms, as in an electride, count as an atom's unless the density has a maximum there.", "The values leave out spin–orbit coupling."], "values": {"mean_charges_e": {"Ti": 1.03, "Ta": -0.23, "Nb": 0.03}, "charges_of_unlike_sites_e": {"Ta1": -0.28, "Ta2": -0.19, "Ta3": -0.25, "Nb1": 0.06, "Nb2": 0.0}, "mean_basin_volumes_Å3": {"Ti": 11.4, "Ta": 19.3, "Nb": 17.8}}, "structure": {"cell": {"a": 13.646, "b": 4.652, "c": 5.712, "beta": 98.44}, "sites": [["Ti", "2a", 0, 0, 0], ["Ta", "2c", 0, 0, 0.5], ["Ta", "4i", 0.1995, 0, 0.8993], ["Ta", "4i", 0.4021, 0, 0.2913], ["Nb", "4i", 0.1995, 0, 0.3964], ["Nb", "4i", 0.3996, 0, 0.7954]], "relaxed_in": "r²SCAN", "starting_structure": "a calculated one from the Alexandria database"}, "ground_state": {"method": "r²SCAN", "program": "our DFT code", "energy_above_hull_meV_per_atom": 25, "magnetic_order": "none"}, "run_times": {"this_property": ["Our DFT code, r²SCAN single point with Bader charges (10 atoms, 576 k-points): 24 s on 16 vCPUs (AMD EPYC)."]}}